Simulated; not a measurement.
{"formula": "Ti6C4As", "space_group": "Cmcm", "property": "orbital make-up of the electronic states", "method": {"name": "r²SCAN, with Löwdin's projections of the states", "program": "our DFT code", "known_error": "In our tests on 61 crystals, our DFT code and VASP agreed within 0.05 eV on a centre and 1 point on a share nine times in ten, but another choice of orbitals often changes a share by 10 to 60% of itself, and typically moves a centre by 0.1 eV, or by 0.3 for an early metal's d and 0.7 for a metal's p."}, "notes": ["Our DFT code projects the states on free atoms' orbitals, made orthogonal by Löwdin's method, and our own script averages over energy, so counts and shares are approximate.", "A shell's centre is the mean energy of the middle 80% of its filled states, over all its element's atoms, and its marks are the means around their 10% and 90% points. Its count includes its share of the bonds, so a formally empty shell has one too.", "Energies are from the Fermi level, and states are counted down to −17 eV. A shell may have gaps between its marks, so its centre is a mean and needn't be a level. Weight in a distant band can pull a mark far out, and the centre too.", "Densities of states are of both spins, and are converged to about 5%, except beside narrow peaks and in dips. Those at the Fermi level are averaged over about 0.1 eV, so beside a steep edge they take in its tail.", "The rest of the states lies in shells that aren't named, such as most elements' outer s, or in no orbital, as between the atoms. Most metals' empty p shells aren't projected on, so their neighbours' counts and shares take in part of that weight."], "values": {"filled_shells": {"Ti 3d": {"electrons_per_atom": 2.8, "centre_eV": -2.8, "lower_mark_eV": null, "upper_mark_eV": -0.6}, "C 2p": {"electrons_per_atom": 3.4, "centre_eV": -3.36, "lower_mark_eV": -5.0, "upper_mark_eV": -2.1}, "As 4s": {"electrons_per_atom": 1.5, "centre_eV": -12.01, "lower_mark_eV": -13.0, "upper_mark_eV": -9.5}, "As 4p": {"electrons_per_atom": 3.9, "centre_eV": -4.1, "lower_mark_eV": -5.7, "upper_mark_eV": -2.0}}, "states_at_the_fermi_level_per_eV_per_atom": 0.22, "mean_states_per_eV_per_atom_in_ranges_from_the_fermi_level": {"−1.5 to 0 eV": 0.33, "−0.3 to 0 eV": 0.29, "0 to 0.3 eV": 0.22, "0 to 1.5 eV": 0.46}, "shares_at_the_fermi_level_percent": {"Ti 3d": 89, "C 2p": 6, "As 4p": 1, "the rest": 4}, "states_at_the_fermi_level_per_eV_per_atom_of_its_element": {"Ti 3d": 0.36, "C 2p": 0.036, "As 4s": 0.001, "As 4p": 0.027}}, "structure": {"cell": {"a": 3.165, "b": 10.261, "c": 16.1}, "sites": [["Ti", "4a", 0, 0, 0], ["Ti", "4c", 0, 0.1478, 0.25], ["Ti", "8f", 0, 0.2744, 0.5771], ["Ti", "8f", 0, 0.4641, 0.1497], ["C", "8f", 0, 0.0913, 0.123], ["C", "8f", 0, 0.3612, 0.0404], ["As", "4c", 0, 0.8377, 0.25]], "relaxed_in": "r²SCAN", "starting_structure": "a calculated one from the Alexandria database"}, "ground_state": {"method": "r²SCAN", "program": "our DFT code", "energy_above_hull_meV_per_atom": 0, "magnetic_order": "none"}, "notes_on_the_results": {"notes": ["Part of Ti 3d lies far down, among the s bands, which pull its lower mark down to −7.5 eV, so that isn't given as a value.", "Within 1.5 eV of the Fermi level the density of states, per eV and atom and averaged over about 0.1 eV, is highest (0.75) at the upper end of that range. Within 1.5 eV of the Fermi level it is lowest (0.20) at +0.10 eV."]}, "run_times": {"this_property": ["Our DFT code, r²SCAN single point with density of states (22 atoms, 432 k-points, 1,936-point k-mesh for the density of states): 1.7 min on 16 vCPUs (AMD EPYC)."]}}